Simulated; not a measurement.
{"material": "amorphous C₆₃Si₁₆H₁₄N₇ at 2.438 g/cm³", "family": "covalent amorphous films", "design": {"base": "C", "second": "N", "second_percent": 7, "third": "H", "third_percent": 14, "fourth": "Si", "fourth_percent": 16, "packing": 85}, "nominal_atomic_percent": {"C": 63.0, "H": 14.0, "N": 7.0, "Si": 16.0}, "method": "One cell of this glass, which learned potentials quenched from the melt and DFT then relaxed. One cell's values scatter about the glass's. Springs hindered gas molecules from forming while it was hot, and where there is Si they also hinder any O from bonding to C or H. The density is an input. So fast a quench leaves far more dangling bonds than a real film has, and the composition may really crystallise or unmix. VASP then calculated the cells in r²SCAN+rVV10 at one k-point, without spin. A learned potential proposes how the ions follow a strain or a field, and directions in which it slides are pinned. That can leave one cell's modulus a fifth too high. The moduli are Voigt's averages, an upper bound. Neighbours are counted within 0.4 Å of the sum of their covalent radii but not across four-membered rings, and their means are over the atoms other than hydrogen. The mean bond length averages each kind of bond's median, and leaves out bonds to hydrogen. The formation energy is from the elements' crystals and molecules, with no correction. The electrons' responses are plain r²SCAN's. The spectrum is of independent electrons on a finer mesh, with the empty bands raised by HSE06's shift. The index is at 633 nm, from ε∞ in a finite field, with that spectrum's dispersion.", "check_against_measurements": {"summary": "Against measurements on deposited films, at their measured densities, this method's mean error, and its root-mean-square error in a change, were: Young's modulus 15% high and 31% (9 cases, and 4 with no value); index 31% high and 76% (10 cases, and 7 with no value); dielectric constant κ 4% low and 23% (13 cases, and 1 with no value). Over amorphous materials of all sorts, they were 1% high and 2% for 50 bond lengths, and 1% high and 13% for 53 coordination numbers. The index did no better than predicting no change. No formation energy or thermal conductivity was compared.", "properties": {"Young's modulus": {"bar": "missed, with an error in a change of 31%, against a bar of 22% and 143% for predicting no change", "least_change_taken_as_resolved": "37%"}, "dielectric constant κ": {"bar": "missed, with an error in a change of 23%, against a bar of 15% and 40% for predicting no change", "least_change_taken_as_resolved": "27%"}, "mean bond length": {"bar": "missed, with an error in a change of 2.7% among films, against a bar of 2% and 22% for predicting no change", "least_change_taken_as_resolved": "4%"}, "mean coordination number": {"bar": "missed, with an error in a change of 13% (15% among films), against a bar of 10% and 69% for predicting no change", "least_change_taken_as_resolved": "17%"}}, "failed": {"refractive index": "an error in a change of 76%, against a bar of 3.5% and 18% for predicting no change"}}, "atoms_in_the_cell": {"C": 71, "H": 16, "N": 8, "Si": 18}, "density_g_per_cm3": 2.438, "youngs_modulus_gpa": 227.937, "mean_coordination": 3.34, "mean_bond_length_angstrom": 1.624, "formation_energy_ev_per_atom": 0.225, "pressure_gpa": 0.742, "bulk_modulus_gpa": 149.821, "shear_modulus_gpa": 91.436, "failures": [], "structure_from_the_learned_potential": {"cubic_cell_side_angstrom": 10.041, "positions_angstrom": {"C": [[1.417, 3.281, 0.69], [6.694, 7.378, 1.198], [8.268, 7.768, 9.03], [7.707, 9.688, 1.984], [1.124, 7.77, 2.161], [6.43, 4.362, 2.21], [0.766, 3.557, 6.159], [1.047, 2.177, 6.31], [4.813, 2.297, 2.372], [2.539, 6.632, 4.792], [2.43, 9.815, 7.861], [5.336, 7.521, 1.155], [3.237, 5.569, 7.807], [3.204, 3.539, 3.879], [5.652, 5.719, 7.372], [1.286, 5.829, 4.987], [4.902, 2.072, 4.99], [0.363, 7.745, 8.108], [5.205, 9.885, 6.717], [1.581, 4.54, 5.47], [3.563, 3.618, 6.347], [1.317, 0.03, 8.879], [1.844, 3.913, 9.478], [4.097, 2.373, 3.742], [7.47, 8.669, 1.095], [2.543, 3.05, 1.59], [3.263, 4.18, 7.552], [4.201, 1.945, 0.037], [6.611, 9.4, 8.977], [2.773, 8.3, 7.741], [5.861, 0.529, 8.985], [5.566, 1.49, 10.026], [5.226, 0.756, 7.758], [0.189, 0.763, 8.772], [3.951, 2.229, 6.262], [4.405, 1.876, 7.621], [4.639, 8.847, 1.425], [5.3, 8.471, 7.048], [6.991, 6.06, 7.519], [0.104, 3.254, 1.071], [6.003, 3.131, 1.775], [7.258, 7.332, 8.189], [8.631, 0.763, 1.713], [2.194, 8.752, 2.582], [4.35, 6.383, 7.623], [3.632, 5.737, 4.882], [3.088, 7.135, 1.121], [8.174, 5.411, 6.867], [6.327, 8.385, 8.077], [7.534, 7.706, 4.942], [3.073, 4.319, 5.143], [9.629, 7.331, 9.146], [2.856, 3.405, 8.665], [1.769, 7.4, 8.114], [7.833, 2.171, 0.201], [3.256, 8.442, 1.68], [2.041, 6.039, 8.366], [9.919, 6.125, 4.602], [9.908, 8.278, 6.793], [6.077, 3.099, 5.109], [7.844, 9.032, 9.722], [3.734, 2.309, 8.784], [2.38, 3.727, 2.834], [9.106, 9.567, 6.573], [1.28, 5.165, 9.202], [4.085, 7.771, 7.526], [5.007, 5.99, 4.715], [4.323, 6.562, 0.892], [1.76, 6.628, 1.431], [6.484, 2.274, 0.646], [3.751, 2.421, 1.279]], "H": [[5.114, 9.439, 2.192], [7.259, 9.588, 2.946], [5.497, 4.7, 7.074], [0.738, 8.333, 6.142], [3.392, 1.531, 3.613], [4.649, 9.425, 0.496], [0.544, 8.356, 1.406], [5.186, 1.27, 2.331], [8.194, 9.537, 7.187], [6.037, 3.482, 6.128], [1.509, 4.355, 2.956], [1.223, 2.108, 4.003], [1.547, 9.589, 9.832], [1.872, 5.753, 2.07], [3.287, 0.11, 8.44], [4.496, 5.532, 0.615]], "N": [[4.792, 8.848, 4.349], [8.745, 3.07, 3.92], [0.786, 1.482, 3.336], [8.376, 2.334, 6.741], [2.208, 9.838, 4.985], [7.246, 0.6, 4.697], [9.67, 9.006, 3.79], [9.129, 6.206, 1.803]], "Si": [[3.08, 8.451, 4.354], [8.824, 6.876, 5.942], [2.423, 0.931, 6.279], [1.105, 9.914, 3.644], [5.769, 7.597, 5.154], [9.702, 7.316, 3.163], [0.263, 6.197, 0.403], [6.21, 4.723, 4.083], [5.523, 0.307, 5.032], [9.691, 1.227, 7.046], [8.792, 3.745, 9.883], [8.543, 4.769, 4.365], [7.706, 2.225, 5.112], [8.835, 0.632, 9.943], [9.492, 2.207, 2.552], [7.57, 5.629, 1.226], [8.35, 9.305, 4.899], [9.102, 3.886, 7.266]]}}, "structure_relaxed_by_dft": {"cubic_cell_side_angstrom": 10.041, "positions_angstrom": {"C": [[1.409, 3.309, 0.708], [6.685, 7.4, 1.207], [8.271, 7.734, 9.008], [7.65, 9.786, 1.926], [1.112, 7.744, 2.15], [6.404, 4.338, 2.219], [0.786, 3.549, 6.167], [1.082, 2.17, 6.318], [4.801, 2.284, 2.4], [2.536, 6.652, 4.822], [2.465, 9.81, 7.886], [5.332, 7.545, 1.114], [3.225, 5.576, 7.814], [3.208, 3.55, 3.893], [5.639, 5.695, 7.332], [1.296, 5.848, 5.012], [4.907, 2.106, 5.007], [0.384, 7.777, 8.138], [5.144, 9.885, 6.696], [1.598, 4.55, 5.501], [3.567, 3.629, 6.357], [1.359, 0.021, 8.896], [1.826, 3.919, 9.488], [4.097, 2.383, 3.76], [7.47, 8.714, 1.105], [2.539, 3.076, 1.607], [3.257, 4.194, 7.572], [4.196, 1.967, 0.046], [6.631, 9.376, 8.947], [2.819, 8.307, 7.774], [5.832, 0.484, 8.996], [5.554, 1.438, 0.005], [5.189, 0.73, 7.766], [0.234, 0.765, 8.755], [3.986, 2.248, 6.289], [4.459, 1.907, 7.644], [4.609, 8.858, 1.384], [5.334, 8.455, 6.988], [6.978, 6.029, 7.449], [0.098, 3.302, 1.111], [5.991, 3.084, 1.808], [7.266, 7.29, 8.157], [8.516, 0.986, 1.609], [2.185, 8.727, 2.569], [4.355, 6.375, 7.617], [3.645, 5.754, 4.895], [3.083, 7.104, 1.115], [8.171, 5.37, 6.751], [6.356, 8.37, 8.028], [7.563, 7.693, 4.902], [3.083, 4.32, 5.154], [9.635, 7.328, 9.151], [2.851, 3.412, 8.666], [1.794, 7.419, 8.149], [7.865, 2.012, 0.405], [3.246, 8.418, 1.684], [2.026, 6.048, 8.355], [9.936, 6.123, 4.597], [9.934, 8.277, 6.799], [6.08, 3.119, 5.128], [7.854, 8.994, 9.698], [3.758, 2.34, 8.806], [2.369, 3.736, 2.86], [9.129, 9.563, 6.542], [1.227, 5.138, 9.155], [4.12, 7.76, 7.541], [4.999, 6.007, 4.676], [4.322, 6.56, 0.864], [1.746, 6.595, 1.416], [6.464, 2.194, 0.691], [3.742, 2.433, 1.293]], "H": [[5.088, 9.477, 2.127], [7.171, 9.764, 2.888], [5.466, 4.686, 6.994], [0.777, 8.326, 6.16], [3.391, 1.534, 3.641], [4.547, 9.418, 0.444], [0.543, 8.356, 1.403], [5.144, 1.244, 2.369], [8.214, 9.575, 7.162], [6.071, 3.497, 6.152], [1.48, 4.343, 2.988], [1.295, 2.089, 3.958], [1.58, 9.603, 9.869], [1.861, 5.722, 2.065], [3.317, 0.146, 8.447], [4.519, 5.532, 0.577]], "N": [[4.81, 8.863, 4.307], [8.744, 3.098, 3.98], [0.773, 1.467, 3.345], [8.386, 2.311, 6.768], [2.208, 9.819, 4.98], [7.239, 0.61, 4.695], [9.661, 9.003, 3.753], [9.118, 6.204, 1.792]], "Si": [[3.104, 8.458, 4.361], [8.867, 6.9, 5.942], [2.473, 0.9, 6.291], [1.1, 9.901, 3.64], [5.783, 7.613, 5.161], [9.683, 7.301, 3.157], [0.247, 6.16, 0.396], [6.187, 4.714, 4.064], [5.507, 0.324, 5.025], [9.718, 1.209, 7.036], [8.748, 3.644, 9.919], [8.511, 4.794, 4.504], [7.706, 2.226, 5.136], [8.877, 0.578, 9.88], [9.498, 2.265, 2.597], [7.559, 5.61, 1.257], [8.347, 9.313, 4.866], [9.113, 3.861, 7.294]]}}, "run_times": ["melt and quenches on learned NEPs in LAMMPS, and an anneal on PET-MAD-S 1.6, 6 runs (109 to 114 atoms): 6,847 to 7,108 s each on 4 vCPUs (AMD EPYC).", "r²SCAN+rVV10 relaxation in VASP, 4 runs (109 to 113 atoms): 356 to 816 s each on 16 vCPUs (AMD EPYC).", "a step, with no result, 2 runs: 33 to 3,950 s each on 16 vCPUs (AMD EPYC, Intel Xeon).", "r²SCAN+rVV10 elastic constants in VASP, 4 runs (109 to 113 atoms): 471 to 739 s each on 16 vCPUs (AMD EPYC, Intel Xeon).", "HSE06 levels in VASP, 2 runs (109 to 113 atoms): 103 to 107 s each on 16 vCPUs (AMD EPYC, Intel Xeon).", "r²SCAN optical spectrum in VASP, 2 runs (109 to 113 atoms): 267 to 478 s each on 16 vCPUs (AMD EPYC, Intel Xeon)."]}